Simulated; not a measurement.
{"formula": "SrSnF4", "space_group": "P4/nmm", "property": "quasiparticle band gap", "method": {"name": "G₀W₀ from r²SCAN, without phonons or spin–orbit coupling, but for the values that name the coupling", "program": "dft", "known_error": "In our tests on 16 semiconductors with heavy atoms, none an oxide, G₀W₀ from r²SCAN missed the measured band gap by 0.2 eV on average without spin–orbit coupling, and by 0.13 with it."}, "notes": ["For the gap with spin–orbit coupling, each band edge is moved as the coupling moves it in r²SCAN.", "Excitons absorb light below this gap: in our calculations on halides by 0.1 eV in a network with a narrow gap, as in PbI₂, and by 0.5 to 2.3 eV where the gap is wide or the complexes are separate, as in NaCl, LiF and Cs₂TiBr₆.", "The DFT code gives the quasiparticle levels, and our own scripts extrapolate them in plane waves and k-points and interpolate them onto a denser mesh of k-points.", "Coordinates of k are in the reciprocal axes of the conventional cell."], "caution": "The crystal's structure or ground state is in some doubt; see the notes after the results.", "structure": {"origin_choice": 2, "cell": {"a": 4.232, "c": 10.268}, "sites": [["Sr", "2c", 0.25, 0.25, 0.1224], ["Sn", "2c", 0.25, 0.25, 0.628], ["F", "2a", 0.75, 0.25, 0], ["F", "2c", 0.25, 0.25, 0.8291], ["F", "4f", 0.75, 0.25, 0.303]], "relaxed_in": "r²SCAN+rVV10", "starting_structure": "a calculated one from the Materials Cloud three-dimensional crystals database, as copied in the data set Massive Atomic Diversity"}, "values": {"band_gap_eV": 5.73, "gap_type": "indirect", "valence_top_at": "near k = (0.21, 0.21, 0.06)", "conduction_bottom_at": "M", "least_direct_gap_eV": 5.97, "least_direct_gap_at": "M", "numerical_error_eV": 0.08, "quasiparticle_weight_at_valence_top": 0.81, "quasiparticle_weight_at_conduction_bottom": 0.83, "gap_between_the_same_states_in_r²SCAN_eV": 3.72, "gap_between_the_same_states_with_bare_exchange_eV": 10.2, "band_gap_with_spin_orbit_eV": 5.71, "least_direct_gap_with_spin_orbit_eV": 5.96}, "ground_state": {"method": "r²SCAN+rVV10", "program": "dft", "energy_above_hull_meV_per_atom": 15, "band_gap_eV": 3.68, "band_gap_with_spin_orbit_eV": 3.66, "magnetic_order": "none"}, "notes_on_the_results": {"notes": ["G₀W₀ starts from r²SCAN without rVV10, whose gap on this structure is 3.72 eV.", "On 36 k-points, with the screening and the empty bands cut off at 100 eV, G₀W₀'s gap is an unconverged 5.41 eV. Extrapolating the mesh, from 16 and 36 points, changes that by 0.00 eV. Extrapolating the basis, by runs with harder PAW files and cutoffs of up to 260 eV on a coarser mesh, and by a remainder that is fitted to higher cutoffs in small cells, changes it by +0.32 eV. The numerical error is about ±0.08 eV, mostly from the basis.", "Spin–orbit coupling changes r²SCAN's gap by under 0.02 eV.", "The remaining notes are on the crystal's structure and ground state.", "Learned potentials relaxed some other structures of this formula and put them higher, and DFT didn't calculate them, so one may still be lower."]}, "run_times": {"this_property": ["G₀W₀@r²SCAN quasiparticle energies with their ground state, 5 runs (12 atoms): from 10 s (4 k-points, 469 bands, 100 eV screening cutoff) to 39 s (4 k-points, 945 bands, 165 eV screening cutoff) on 4 vCPUs (AMD EPYC), summing to 2.0 min.", "G₀W₀@r²SCAN quasiparticle energies with their ground state (12 atoms, 4 k-points, 1,810 bands, 260 eV screening cutoff): 26 s on 16 vCPUs (AMD EPYC).", "r²SCAN+rVV10 single point with band energies, 2 runs (12 atoms, 64 k-points): 7 s (bands at 2 k-points) and 9 s (bands at 11 k-points) on 4 vCPUs (AMD EPYC).", "r²SCAN single point, 2 runs (12 atoms): 9 s (64 k-points) and 14 s (196 k-points) on 4 vCPUs (AMD EPYC).", "r²SCAN single point with band energies, 4 runs (12 atoms, 64 k-points): from 7 s (bands at 21 k-points) to 15 s (bands at 60 k-points) on 4 vCPUs (AMD EPYC), summing to 40 s.", "r²SCAN+SOC single point with band energies (12 atoms, 64 k-points, with a search for the band edges over many further k-points): 14 s on 16 vCPUs (AMD EPYC).", "r²SCAN single point with band energies (12 atoms, 64 k-points, bands at 2 k-points): 8 s on 4 vCPUs (AMD EPYC).", "Together these used 25 vCPU-minutes."]}}